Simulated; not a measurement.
{"subject": "Diffusion of one Cu adatom on Rh(111)", "series": ["Adatoms on Rh(111), in which the adatom changes", "Cu adatoms on metals' close-packed faces, in which the substrate's metal changes"], "substrate": "The cell has Rh₆₄ and one adatom, in 10.69 × 10.69 Å at 60°, and is 22.1 Å high. It was cut from the fcc crystal (a = 3.780 Å in PBEsol), with close-packed rows along x, and its lowest 32 atoms are held. The clean slab was relaxed in each semilocal method, also from one random shake, which found nothing lower by over 0.02 eV. No other reconstruction was tried, whatever the real face does.", "method": {"PBEsol": "Plane-wave PAW in the DFT code, with a cutoff of 420 eV (the middle of a smooth one), 3 × 3 k-points centred on Γ, Gaussian smearing of 0.15 eV extrapolated to zero, and a dipole correction. Sites and saddles were run without spin, unless a test of each found a lower magnetic state. Each site and saddle is converged to 0.03 eV/Å on DFT's own forces, and each saddle's DFT curvature along its path is negative or nearly zero, unless a doubt says otherwise. Forces had an SCF tolerance of 1e-6 eV an atom, which is looser than the default. Each energy had the default, and the program's search for lower electronic states. In a magnetic slab that search keeps the order of the slab's moments.", "r²SCAN+rVV10": "Converged in the same way at its own lattice constant (+0.2%), with a cutoff of 450 eV. Its points began at PBEsol's, and it had no search of its own for other sites or paths.", "RPBE": "Converged in the same way at its own lattice constant (+1.9%), with a cutoff of 420 eV. Its points began at PBEsol's, and it had no search of its own for other sites or paths.", "search": "The learned potential PET-MAD-S v1.6.0, corrected to this case's 9 PBEsol points, proposed the structures. From 6 unlike places it found 2 sites and traced 1 path between sites, and 4 exchanges with one surface atom, of which DFT followed the lowest if it came within about 0.6 eV of the hops. Every energy here is DFT's, but which sites a saddle joins, and the stability of each point in other directions, rest on that corrected potential. An exchange that DFT didn't follow can still end far below the adatom's lowest site.", "left_out": "The energies have no zero-point or thermal part, and no spin–orbit coupling. The cell is neutral, and the surface has no defects but those named."}, "known_errors": ["Against 87 measured barriers on flat faces, mostly of metals, r²SCAN+rVV10's median error is 26% (0.08 eV), more often too high than too low, which misses our mark of 20%. Between cases that share an adatom or a substrate and differ by over 0.1 eV, it has the right order in 169 of 186 pairs, with a mean error of 47% of the mean difference. The measurements have errors too, and those of different laboratories sometimes differ severalfold. On the 67 that all three have, the median errors are 25% in r²SCAN+rVV10, 26% in PBEsol and 19% in RPBE.", "Against 26 measured adsorption energies of metal atoms, nearly all on metals, r²SCAN+rVV10's median error is 26% (0.53 eV; always guessing the measured median gives 15%), and it binds too strongly in 21. That misses our mark of 10%.", "A harder search from other starts, begun on another potential, was made for 24 random cases of this sort. It changed none of 31 barriers by over 0.03 eV, and 2 more had a value in only one of the searches. Rearranged structures are only met by chance, and it met one over 0.1 eV below the usual search's lowest in 1 of those cases. In one its lowest site was 1.6 eV (20%) higher.", "In 15 random cases on flat metals, two more layers with a finer k-mesh and more vacuum changed barriers by a mean of 0.01 eV (2% of their mean size) and at most 0.03 eV, and adsorption energies by a mean of 0.04 eV (1% or less of their mean size) and at most 0.14 eV. In 1 case the larger cell gave no barrier. In one more the two cells' lowest sites were unlike structures, 2.8 eV apart.", "In 11 random cases on flat metals, a wider cell changed barriers by a mean of 0.01 eV (3% of their mean size) and at most 0.07 eV, and adsorption energies by a mean of 0.04 eV (1% of their mean size) and at most 0.11 eV. In one more the two cells' lowest sites were unlike structures, 1.1 eV apart."], "meanings": "An adsorption energy is from the clean slab and the free atom, and is negative where the atom binds. A barrier for hopping is the highest saddle on the lowest route that was found from the adatom's lowest site to a copy of it, less that site's energy. A structure counts as rearranged, and not as a site, if an atom of the slab has left its place, or if the adatom lies over 2 Å below where it would touch the slab from above (by covalent radii).", "doubts": ["Some of these results are doubtful; see the notes after them."], "energies_eV": {"barrier for hopping, in the easiest direction": {"PBEsol": 0.121, "r²SCAN+rVV10": 0.12, "RPBE": 0.101}, "adsorption energy": {"PBEsol": -3.428, "r²SCAN+rVV10": -3.449, "RPBE": -2.582}}, "agreement_between_methods": ["The barrier for hopping spans 0.020 eV among these 3 methods, or 18% of their mean size.", "The adsorption energy spans 0.867 eV among these 3 methods, or 27% of their mean size.", "They agree on the sign of each energy that more than one of them gives."], "rates_per_second": {"about": "At 25, 100, 250 and 400 °C, for crossing one copy of that saddle from the site that its barrier counts from, by transition-state theory with no tunnelling or recrossing. Every method takes PBEsol's prefactors, which treat the adatom alone, on a held slab, as a quantum harmonic oscillator. The prefactors haven't been checked against measurements, and an error of 0.1 eV in a barrier changes a rate 49-fold at 25 °C and 5.6-fold at 400 °C.", "hopping, in the easiest direction": {"prefactor": "2.0e12, 2.0e12, 2.0e12, 2.0e12 (from vibrations of 2.7, 2.7 and 6.0 THz at the site, and 3.6 and 6.0 THz across the saddle)", "note": "The barrier is under 3 kT from 250 °C in PBEsol, r²SCAN+rVV10 and RPBE. The motion is then no longer by separate hops, and the rate is only a scale.", "PBEsol": "1.8e10, 4.6e10, 1.4e11, 2.5e11", "r²SCAN+rVV10": "1.9e10, 4.8e10, 1.4e11, 2.5e11", "RPBE": "3.9e10, 8.6e10, 2.1e11, 3.5e11", "fastest_over_slowest": "2.2, 1.9, 1.6, 1.4"}}, "routes_in_PBEsol": {"barrier for hopping, in the easiest direction": "Routes of this height span the whole plane. On the corrected potential one of them has 2 moves, of 1.5 and 1.5 Å, and advances by (-1.3, -2.3) Å."}, "sites_and_saddles_in_PBEsol": {"lowest site": {"place": "an fcc hollow (above no atom of the second layer)", "nearest_neighbours_A": "3 Rh at 2.47", "height_over_the_clean_slab's_outermost_atom_A": 1.91, "most_displaced_atom_of_the_slab": "Rh, by 0.04 Å", "adatom's_Bader_charge_e": 0.18, "adatom's_Hirshfeld_moment_muB": 0.0, "change_in_the_work_function_eV": -0.4, "atoms_around_the_adatom_A": "Cu 0.00 0.00 0.00; Rh 1.37 -0.79 -1.90; Rh 0.00 1.58 -1.90; Rh -1.37 -0.79 -1.90; Rh 0.00 -3.09 -1.90; Rh 2.67 1.54 -1.90; Rh -2.67 1.54 -1.90"}, "saddle of the hop": {"energy_over_the_lowest_site_eV": 0.121, "place": "a bridge", "nearest_neighbours_A": "2 Rh at 2.40", "height_over_the_clean_slab's_outermost_atom_A": 1.93, "most_displaced_atom_of_the_slab": "Rh, by 0.07 Å", "adatom's_Bader_charge_e": 0.18, "adatom's_Hirshfeld_moment_muB": 0.0, "change_in_the_work_function_eV": -0.4, "adatom's_rough_share_of_the_motion_along_the_path": 0.99, "atoms_around_the_adatom_A": "Cu 0.00 0.00 0.00; Rh -1.40 0.03 -1.95; Rh 1.40 0.03 -1.95; Rh 0.00 -2.27 -1.89; Rh 0.00 2.32 -1.89; Rh 2.68 -2.30 -1.93; Rh -2.68 -2.30 -1.93; Rh -2.68 2.35 -1.93; Rh 2.68 2.35 -1.93; Rh 0.00 -0.74 -4.08"}, "other site 1": {"energy_over_the_lowest_site_eV": 0.027, "place": "an hcp hollow (above an atom of the second layer)", "nearest_neighbours_A": "3 Rh at 2.47", "height_over_the_clean_slab's_outermost_atom_A": 1.91, "most_displaced_atom_of_the_slab": "Rh, by 0.04 Å", "adatom's_Bader_charge_e": 0.18, "adatom's_Hirshfeld_moment_muB": 0.0, "change_in_the_work_function_eV": -0.39, "atoms_around_the_adatom_A": "Cu 0.00 0.00 0.00; Rh -1.37 0.79 -1.90; Rh 0.00 -1.58 -1.90; Rh 1.37 0.79 -1.90; Rh -2.68 -1.55 -1.90; Rh 0.00 3.09 -1.90; Rh 2.68 -1.55 -1.90; Rh 0.00 0.00 -4.05"}}, "clean_surface": {"work_function_eV": {"PBEsol": 5.29, "r²SCAN+rVV10": 5.21, "RPBE": 4.95}, "top_layer's_d_band_centre_from_the_Fermi_level_eV": {"PBEsol": {"Rh": -1.87}}, "largest_Hirshfeld_moment_of_an_atom_muB": {"PBEsol": 0.0, "r²SCAN+rVV10": 0.5, "RPBE": 0.0}}, "free_atom": {"moment_muB": {"PBEsol": 1.0, "r²SCAN+rVV10": 1.0, "RPBE": 1.0}}, "notes_on_the_results": {"doubts": ["The clean slab is magnetic in r²SCAN+rVV10 (up to 0.50 μB on an atom), but not in PBEsol and RPBE. That magnetism may be an error of the functional, which its values then carry."]}, "run_times": ["r²SCAN+rVV10 relaxation of a bulk metal in the DFT code (1 atoms): 9 s on 8 vCPUs (AMD EPYC).", "r²SCAN+rVV10 relaxation of a clean slab (64 atoms): 1,197 s on 16 vCPUs (AMD EPYC).", "PBEsol relaxation of a bulk metal in the DFT code (1 atoms): 8 s on 8 vCPUs (AMD EPYC).", "PBEsol relaxation of a clean slab, 2 runs (64 atoms): 31 to 162 s each on 16 vCPUs (AMD EPYC).", "search for sites and paths on the learned potential PET-MAD-S v1.6.0 (65 atoms): 203 s on 8 vCPUs (AMD EPYC).", "PBEsol single points that steer the search in the DFT code, 2 runs (65 atoms): 27 to 128 s each on 16 vCPUs (AMD EPYC).", "search for sites and paths on the learned potential PET-MAD-S v1.6.0, corrected to the DFT points so far, 5 runs (65 atoms): 36 to 123 s each on 8 vCPUs (AMD EPYC).", "PBEsol points that settle a minimum, and its search for lower states, in the DFT code, 2 runs (65 atoms): 195 to 213 s each on 16 vCPUs (AMD EPYC).", "PBEsol points that settle a saddle, and its search for lower states, in the DFT code (65 atoms): 221 s on 16 vCPUs (AMD EPYC).", "PBEsol single point of a clean slab, with the search for lower states, in the DFT code (64 atoms): 168 s on 16 vCPUs (AMD EPYC).", "PBEsol states of a free atom in the DFT code (1 atoms): 11 s on 8 vCPUs (AMD EPYC).", "PBEsol single points for the adatom's vibrations in the DFT code, 2 runs (65 atoms): 109 to 140 s each on 16 vCPUs (AMD EPYC).", "r²SCAN+rVV10 single point of a clean slab, with the search for lower states, in the DFT code (64 atoms): 282 s on 16 vCPUs (AMD EPYC).", "r²SCAN+rVV10 states of a free atom in the DFT code (1 atoms): 31 s on 8 vCPUs (AMD EPYC).", "r²SCAN+rVV10 points that settle a minimum, and its search for lower states, in the DFT code, 2 runs (65 atoms): 299 to 303 s each on 16 vCPUs (AMD EPYC).", "r²SCAN+rVV10 points that settle a saddle, and its search for lower states, in the DFT code (65 atoms): 427 s on 16 vCPUs (AMD EPYC).", "RPBE relaxation of a bulk metal in the DFT code (1 atoms): 8 s on 8 vCPUs (AMD EPYC).", "RPBE relaxation of a clean slab, 2 runs (64 atoms): 42 to 255 s each on 16 vCPUs (AMD EPYC).", "RPBE single point of a clean slab, with the search for lower states, in the DFT code (64 atoms): 211 s on 16 vCPUs (AMD EPYC).", "RPBE states of a free atom in the DFT code (1 atoms): 11 s on 8 vCPUs (AMD EPYC).", "RPBE points that settle a minimum, and its search for lower states, in the DFT code, 2 runs (65 atoms): 207 to 225 s each on 16 vCPUs (AMD EPYC).", "RPBE points that settle a saddle, and its search for lower states, in the DFT code (65 atoms): 249 s on 16 vCPUs (AMD EPYC)."]}